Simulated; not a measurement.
{"formula": "YbS", "space_group": "Fm-3m", "property": "the bulk modulus, at the volume where the RPA's energy is least", "method": {"name": "the RPA on the bulk modulus, starting from the crystal as relaxed in r²SCAN", "program": "our DFT code", "by_quantity": ["bulk modulus: RPA"], "in_general": "Exact exchange plus correlation in the random-phase approximation (RPA), on r²SCAN's orbitals, at five volumes, without vibrations. The ground state's own method gives the curve's shape. Against measurements listed by Goldzak et al. (2022) and Levämäki et al. (2014), it missed on average by 2% for seven simple insulators, 4% for ten nonmagnetic transition metals and 7% for five soft metals. r²SCAN missed by 3, 8 and 6%. VASP gives the exchange and correlation energies, or our DFT code for a soft metal, and in a check the other repeats them. Our own scripts choose the cells, combine and extrapolate the runs, and fit the curve.", "caveats": ["The error is judged from the energies' scatter and their changes with the settings, and from the error of the volume, on which a modulus depends steeply. It leaves out the RPA's own error."]}, "notes": ["Our DFT code calculated the energy by the RPA, with exact exchange, on r²SCAN's orbitals, at 17.57, 19.42, 21.46, 23.72 and 26.21 Å³ per atom.", "The error is judged from the energies' scatter and their changes with the settings, and from the error of the volume, on which a modulus depends steeply. It leaves out the RPA's own error. The calculations went as far as 216 k-points."], "structure": {"cell": {"a": 5.558}, "sites": [["Yb", "4a", 0, 0, 0], ["S", "4b", 0.5, 0.5, 0.5]], "relaxed_in": "r²SCAN", "starting_structure": "a measured one from the Crystallography Open Database"}, "values": {"bulk_modulus_by_the_RPA_in_GPa": 67}, "notes_on_the_results": {"notes": ["Bulk modulus by the RPA: 67 ± 3 GPa, at zero pressure and without vibrations. That is at 21.54 Å³ per atom, where its energy is least.", "From the same cells r²SCAN gives 67 GPa, at its own 21.46 Å³ per atom.", "At those volumes the RPA's energy lies 217, 51, 0, 37 and 147 meV per atom above the lowest of them, and r²SCAN's figures are 211, 49, 0, 42 and 154.", "r²SCAN's curve is scaled and tilted to fit the RPA's energies, which scatter about it by 0.9 meV per atom. The symmetry is kept, so nothing here tests whether the crystal is stable."], "on_the_method": {"uncertainty_of_the_calculation": {"bulk modulus": "2.9 GPa"}}}, "run_times": {"this_calculation": ["Our DFT code, r²SCAN relaxation in a fixed cell, 5 runs (2 atoms, 17×17×17 k-mesh, 1 step): 5 to 12 s each on 4 vCPUs (AMD EPYC), summing to 35 s.", "Our DFT code, RPA@r²SCAN total energy at reduced cutoffs with its ground state, 10 runs (2 atoms, 200 eV response cutoff): from 1.9 min (5×5×5 k-mesh, 80 empty bands) to 12 min (6×6×6 k-mesh, 119 empty bands) on 16 vCPUs, summing to 64 min.", "Our DFT code, r²SCAN single point, 5 runs (2 atoms, 800 eV cutoff): from 5 s (16×16×16 k-mesh) to 11 s (18×18×18 k-mesh) on 4 vCPUs (AMD EPYC), summing to 39 s.", "Our DFT code, RPA@r²SCAN total energy with its ground state, 5 runs (2 atoms, 5×5×5 k-mesh, 400 eV response cutoff): from 3.5 min (226 empty bands) to 8.2 min (276 empty bands) on 16 vCPUs (Intel Xeon), summing to 29 min.", "Together these used 25 vCPU-hours."]}}